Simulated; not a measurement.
{"formula": "KHg2MnCl8", "space_group": "P-1", "property": "band gap", "method": {"name": "HSE06, without phonons or spin–orbit coupling, but for the values that name the coupling", "program": "dft", "known_error": "In our tests on 44 magnetic insulators of 3d metals, HSE06 missed the measured gap, mostly an edge of absorption, by 0.7 eV on average, and was usually too wide."}, "notes": ["Whether the gap is direct is judged in the zone of the magnetic cell, which is twice as large as the crystal's primitive cell and folds its bands.", "That is with the moments along c, and is only an estimate, since a magnet's band edges may be other states in the two methods.", "The remaining notes are on the crystal's structure and ground state.", "r²SCAN+U+rVV10 can choose the wrong magnetic order, or give one to a crystal that really has none."], "caution": "The crystal's structure or ground state is in some doubt; see the notes after the results.", "structure": {"cell": {"a": 6.326, "b": 6.145, "c": 8.748, "alpha": 112.15, "beta": 92.32, "gamma": 102.2}, "sites": [["K", "1a", 0, 0, 0], ["Hg", "2i", 0.4733, 0.7227, 0.225], ["Mn", "1b", 0, 0, 0.5], ["Cl", "2i", 0.0719, 0.6658, 0.224], ["Cl", "2i", 0.2232, 0.8884, 0.6623], ["Cl", "2i", 0.2925, 0.2682, 0.4801], ["Cl", "2i", 0.4929, 0.284, 0.089]], "relaxed_in": "r²SCAN+U+rVV10 (U = 1.7 eV on Mn)", "starting_structure": "a calculated one from the Alexandria database"}, "values": {"band_gap_eV": 2.25, "gap_type": "indirect", "least_direct_gap_eV": 2.33, "band_gap_with_spin_orbit_eV": 2.24, "sizes_of_the_largest_moments_within_atomic_spheres_μB": {"Mn": 3.72}}, "ground_state": {"method": "r²SCAN+U+rVV10", "program": "dft", "energy_above_hull_meV_per_atom": 45, "band_gap_eV": 1.22, "band_gap_with_spin_orbit_eV": 1.21, "magnetic_order": "antiferromagnetic"}, "notes_on_the_results": {"notes": ["The gap with spin–orbit coupling is HSE06's, less the 0.01 eV that the coupling takes from the gap in r²SCAN+U+rVV10 on this structure.", "The remaining notes are on the crystal's structure and ground state.", "The crystal's relaxation moved far from the starting structure."]}, "run_times": {"this_property": ["HSE06 single point with band energies (24 atoms, 12 k-points, bands at 8 k-points, spin-polarised): 57 s on 32 vCPUs (Intel Xeon)."]}}